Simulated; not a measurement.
{"formula": "Bi2O2S", "space_group": "C2/c", "property": "refractive index and optical absorption", "method": {"name": "r²SCAN by independent particles, moved to HSE06's gap, without excitons, local fields, phonons or spin–orbit coupling", "program": "dft", "known_error": "In our tests on 54 crystals with direct gaps over 1.2 eV, it missed the refractive index measured below the gap by 3% on average, while Abbe numbers were about a quarter too high, and absorption near the edge was often only half the measured."}, "notes": ["If p, d or f levels of Bi form a band edge, spin–orbit coupling mixes them, which can shrink the spread between polarisations.", "The onsets share the error of HSE06's gap. In our tests on 56 compounds of Tl, Pb or Bi, HSE06 without spin–orbit coupling missed the measured gap by 0.5 eV on average, and was usually too wide.", "Coordinates of k are in the reciprocal axes of the conventional cell.", "The remaining notes are on the crystal's structure and ground state.", "Without spin–orbit coupling, the gap in r²SCAN of a compound of Pb, Bi or Po can be far wider than the real one, as it is in PbTe and Bi₂Te₃.", "With spin–orbit coupling a gap in r²SCAN is usually too narrow, so it needn't be nearer the real one than the gap without."], "caution": "Some of these results are doubtful; see the notes after them.", "values": {"refractive_index_at_long_wavelengths": 2.79, "electronic_permittivity": 7.8, "refractive_index_at_589_nm": 3.21, "refractive_index_at_589_nm_by_polarisation": {"along b": 2.84, "at 26° from c": 3.16, "at 12° from a": 3.6}, "birefringence_at_long_wavelengths": 0.37, "birefringence_at_589_nm": 0.768, "abbe_number": null, "onset_of_direct_absorption_at_1_per_μm_eV": 2.24, "onset_above_band_gap_eV": 0.1, "onset_of_direct_absorption_at_10_per_μm_eV": 2.55, "direct_absorption_at_589_nm_per_μm": 0, "efficiency_of_an_ideal_solar_cell_0.5_μm_thick_by_direct_absorption_percent": 16.5}, "structure": {"cell": {"a": 9.629, "b": 7.86, "c": 6.748, "beta": 127.72}, "sites": [["Bi", "8f", 0.1547, 0.1537, 0.1722], ["O", "8f", 0.1282, 0.091, 0.5052], ["S", "4e", 0, 0.6383, 0.25]], "relaxed_in": "r²SCAN", "starting_structure": "a calculated one from the Alexandria database"}, "ground_state": {"method": "r²SCAN", "program": "dft", "energy_above_hull_meV_per_atom": 124, "magnetic_order": "none"}, "notes_on_the_results": {"notes": ["Every transition is moved up by 0.45 eV, which makes the least direct gap 2.24 eV, as in HSE06. The band gap in HSE06 is 2.14 eV, and without phonons nothing is absorbed between the two.", "The transition across r²SCAN's least direct gap, at a point near k = (0, 0.71, 0), is allowed: its Kane energy 2|p|²/m is 1.31 eV, as a mean over polarisations.", "Some polarisation reaches 1 per μm at 2.24 eV, and at 2.47 eV all of them do, a spread of 0.23 eV. The first polarisation lies at 22° from a and the last along b, 90° apart.", "Up to 9 eV, the mean ε₂, smoothed by 0.1 eV, has peaks of 9.8 at 4.3 eV and 12 at 5.1 eV.", "The mean index rises by 0.4356 from 656 to 486 nm, for an Abbe number of 5.1, which doesn't count, since the crystal absorbs at or near those wavelengths.", "Sunlight (AM1.5G) offers 11.7 mA/cm² above the band gap of 2.14 eV, of which a film 500 nm thick on a mirror, with no reflection at its front, absorbs 9.8 by direct transitions. With only the radiative loss of a perfect absorber with that gap, a film's efficiency would be 16.5%.", "Spin–orbit coupling, which is left out, narrows the least direct gap by 0.34 eV, and may move the onsets by as much. The absorption at 589 nm could then be much stronger. A solar cell's efficiency could be far from this one.", "The remaining notes are on the crystal's structure and ground state.", "The crystal lies 124 meV per atom above another structure of this formula, one from the Materials Project in space group Pnnm."]}, "run_times": {"this_property": ["HSE06 single point with band energies (10 atoms, 45 k-points, bands at 10 k-points): 20 s on 16 vCPUs (AMD EPYC).", "r²SCAN single point with independent-particle optics, 2 runs (10 atoms, 100 k-points): 15 s (1 k-point for the optics, 17 empty bands) and 4.9 min (40 empty bands, k·p interpolation between the k-points) on 4 vCPUs (AMD EPYC).", "Together these used 26 vCPU-minutes."]}}